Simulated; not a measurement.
{"fragment": "AlCpI2", "formula": "AlC5H5I2", "abbreviations": {"Cp": "cyclopentadienyl, C5H5"}, "face": "θ-CuAl₂(101)", "about": "Part of a network of reactions for the thermal atomic layer deposition of CuAl2 on itself. The slab was cut from the crystal at rev-vdW-DF2's lattice (a = 6.044, c = 4.870 Å), and is 6.3 Å thick, with its lowest 42% of atoms held and Al and Cu outermost. In rev-vdW-DF2 its surface energy is 20% above that of the lowest face that was tried, (001), at chemical potentials midway between those of the film's equilibria with its two neighbouring solids. In rev-vdW-DF2's tests of this slab with Cl, CO and an adatom, a finer k-mesh than the energies' moved an energy of adsorption by up to 0.03 eV (2.5%), a wider cell (where the site was the same) by 0.01 eV (1.1%), and more held layers by 0.11 eV (10.4%), where the percentages are of those energies' mean size. By rev-vdW-DF2's static energies this ending would take up more Al even at the film's Al-poor limit, so a lone fragment here binds to a face that would probably be partly covered. The film is taken to be this form of the crystal, though it may grow in another, or be amorphous.", "method": "Plane-wave PAW DFT. rev-vdW-DF2 made the structures and vibrations, from starts that learned potentials proposed, and r²SCAN+rVV10, optB88-vdW and RPBE are single points on those structures. optB88-vdW is close kin to rev-vdW-DF2, so their agreement shows little, and RPBE has no dispersion, so it binds large fragments too weakly. A star marks what is adsorbed. Each fragment is alone in its cell on a clean face, where a film that grows is crowded and rough. Energies are electronic, with no zero-point energy unless they say so. The slab is Al48Cu24, with its lowest 30 atoms held, in a cell of 1.41 nm² by 25 Å, with a dipole correction. Its k-mesh is 2×2 shifted for structures and 3×3 shifted for energies, which are extrapolated from a Gaussian smearing of 0.2 eV. Each energy had a search for lower electronic states. rev-vdW-DF2's also tested for a magnet, and the other methods have spin only where it found one. Free molecules and solids were relaxed in rev-vdW-DF2 too, in cells and meshes of their own, and each method has one cutoff for them and the slab. Atoms count as bonded within 1.22 times the sum of their covalent radii plus 0.1 Å, and hollows of different stacking aren't told apart. Wavenumbers are with the slab held still, so by the reduced mass the stretch of a bond to one of its atoms is too low, by up to about half where that atom is much the lighter.", "search": "The learned potential PET-MAD relaxed 112 starts, which were made by docking it at random sites. It then tried 96 changes to the lowest. Another learned potential relaxed 144 more starts. DFT relaxed 5 of the proposed structures.", "known_errors": ["Against 9 binding energies of H, O and small molecules on Ru, Rh and Ir, derived from measurements, the mean absolute error was 0.33 eV (29% of the mean size) in rev-vdW-DF2, 0.49 (43%) in r²SCAN+rVV10, 0.33 (29%) in optB88-vdW and 0.29 (25%) in RPBE. In rev-vdW-DF2, all of them were too strong. RPBE's error is mostly that of NH₃ and two alkanes, which it binds too weakly or not at all. In rev-vdW-DF2, 7 differences between them of over 0.2 eV (0.61 on average) were 25% off, and 100% had the right sign. So rev-vdW-DF2 missed our pass mark (0.2 eV and 25%, with differences under 50% off and 85% right in sign). Trends between faces are barely tested. No measured case had a halogen, a precursor or a large ligand, or was on Mo or a compound.", "In all 26 whole reactions that were checked against tabulated enthalpies (of metal halides, carbonyls and RuO₄), all four methods put the way from the gaseous precursor to the film too far uphill, by a mean 1.6 to 1.9 eV a molecule (47% to 57% of the mean size). Their spread doesn't show this error, and how it's shared among the steps is unknown.", "A random 75 early fragments were searched again, about three times as hard and from another seed. In rev-vdW-DF2 that found a state over 0.1 eV lower (3% of a mean formation energy) in 6 of them, by at most 0.8 eV. The larger ones among them had had about 50 to 65 starts on PET-MAD, where later ones have 112."], "first_starts_that_became_something_else_on_PET-MAD": {"Al(Cp)* + 2 I*": 60, "AlCpI* + I*": 15}, "adsorption_energy_eV": {"reaction": "AlCpI2(g) → AlCpI2*", "rev-vdW-DF2": -1.96, "r²SCAN+rVV10": -2.1, "optB88-vdW": -2.02, "RPBE": -0.6, "range": "1.50 eV, 90% of their mean size (0.14 eV without RPBE)", "signs": "agree"}, "formation_energy_eV": {"reaction": "Al(solid) + 5 CH4(g) + 2 HI(g) → AlCpI2* + 8.5 H2(g)", "rev-vdW-DF2": 1.92, "r²SCAN+rVV10": 2.35, "optB88-vdW": 1.66, "RPBE": 4.02, "range": "2.36 eV, 95% of their mean size (0.69 eV without RPBE)", "signs": "agree"}, "desorption": {"about": "Whole, by detailed balance with an ideal gas, assuming that every collision sticks with no barrier, on 15 sites a nm². It may react sooner. The adsorbate's atoms vibrate harmonically on a rigid slab, with imaginary modes and those under 50 cm⁻¹ raised to that, which understates the entropy of what is loosely bound.", "°C": [200, 300, 400], "rev-vdW-DF2_zero_point_change_on_adsorbing_eV": -0.03, "free_energy_of_adsorption_at_10_Pa_eV": {"rev-vdW-DF2": [-0.62, -0.36, -0.09], "r²SCAN+rVV10": [-0.76, -0.49, -0.23], "optB88-vdW": [-0.69, -0.42, -0.15], "RPBE": [0.74, 1.01, 1.27]}, "log10_rate_constant_per_s": {"rev-vdW-DF2": [-3.0, 0.5, 2.9], "r²SCAN+rVV10": [-4.5, -0.7, 1.9], "optB88-vdW": [-3.7, -0.1, 2.4], "RPBE": [11.5, 12.5, 13.1], "range": [16.0, 13.2, 11.2], "range_without_RPBE": [1.5, 1.2, 1.0]}}, "in_rev-vdW-DF2": {"bonded": "Al to 1 Al and 1 Cu; I to 1 Al (×2)", "bonds_to_the_slab_Å": {"Al1–Cu(s)": [2.33], "Al1–Al(s)": [3.12], "I12–Al(s)": [2.93], "I13–Al(s)": [2.76]}, "own_bonds_Å": {"Al1–C4": 2.09, "C2–C4": 1.46, "C4–C6": 1.44, "C6–C8": 1.4, "C2–C10": 1.39, "C8–C10": 1.43, "Al1–I12": 2.73, "Al1–I13": 2.85}, "bader_charge_e": -0.3, "bader_charges_e": {"Al1": 1.77, "C2": -0.1, "C4": -0.5, "C6": -0.1, "C8": -0.16, "C10": -0.06, "I12": -0.69, "I13": -0.69}, "work_function_eV": {"clean": 4.6, "with_it": 4.33}, "d_band_centre_of_the_bonded_atoms_when_clean_eV": -3.3, "largest_move_of_a_slab_atom_Å": 0.23, "wavenumbers_cm-1": "20 27 35 53 56 62 71 84 90 115 139 168 191 255 396 583 619 733 753 771 819 821 859 889 977 991 1042 1057 1105 1235 1314 1366 1396 1460 3069 3098 3110 3130 3134", "poses_and_their_eV_above_it_on_the_structures_mesh": [["Al to 1 Al and 1 Cu; C to 1 Al; I to 1 Al (×2)", 0.0], ["Al to 1 Al and 1 Cu; I to 1 Al (×2)", 0.0], ["Al to 2 Al and 1 Cu; I to 1 Al", 0.18], ["Al to 1 Al and 1 Cu; I to 1 Cu; I to 1 Al", 0.21]], "structure_Å": "Al1 0.00 0.00 1.89; C2 1.49 1.75 3.19; H3 2.44 1.25 3.37; C4 0.19 1.22 3.57; H5 0.03 0.49 4.38; C6 -0.79 2.21 3.20; H7 -1.86 2.15 3.39; C8 -0.11 3.26 2.56; H9 -0.56 4.19 2.23; C10 1.29 2.97 2.57; H11 2.07 3.60 2.15; I12 -2.32 -1.32 2.49; I13 1.83 -2.07 2.59; Cu(s) 0.48 0.35 -0.36; Al(s) -0.86 2.39 0.09; Al(s) -3.77 -1.28 -0.05; Al(s) 2.12 -1.44 -0.09"}, "run_times": ["a search for a fragment's poses with the learned potential PET-MAD (85 atoms): 778 s on 16 vCPUs (AMD EPYC).", "relaxations with a learned potential, and not DFT (85 atoms): 41 s on one shared H100.", "rev-vdW-DF2 relaxation of a slab, 6 runs (72 to 85 atoms): 53 to 673 s each on 16 vCPUs (Intel Xeon).", "rev-vdW-DF2 single point on a slab, with a search for lower electronic states, 4 runs (72 to 85 atoms): 18 to 295 s each on 16 vCPUs (AMD EPYC, Intel Xeon).", "r²SCAN+rVV10 single point on a slab, with a search for lower electronic states, 2 runs (72 to 85 atoms): 142 to 322 s each on 16 vCPUs (AMD EPYC, Intel Xeon).", "optB88-vdW single point on a slab, with a search for lower electronic states, 2 runs (72 to 85 atoms): 32 to 51 s each on 16 vCPUs (AMD EPYC, Intel Xeon).", "RPBE single point on a slab, with a search for lower electronic states, 2 runs (72 to 85 atoms): 27 to 40 s each on 16 vCPUs (AMD EPYC).", "rev-vdW-DF2 force constants of an adsorbate by finite differences in the DFT code, 3 runs (85 atoms): 340 to 884 s each on 16 vCPUs (AMD EPYC, Intel Xeon)."]}